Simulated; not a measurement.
{"formula": "C22H14N4O4", "space_group": "P-1", "property": "orbital make-up of the electronic states", "method": {"name": "r²SCAN+rVV10, with Löwdin's projections of the states", "program": "our DFT code", "known_error": "In our tests on 61 crystals, our DFT code and VASP agreed within 0.05 eV on a centre and 1 point on a share nine times in ten, but another choice of orbitals often changes a share by 10 to 60% of itself, and typically moves a centre by 0.1 eV, or by 0.3 for an early metal's d and 0.7 for a metal's p."}, "notes": ["Our DFT code projects the states on free atoms' orbitals, made orthogonal by Löwdin's method, and our own script averages over energy, so counts and shares are approximate.", "A shell's centre is the mean energy of the middle 80% of its filled states, over all its element's atoms, and its marks are the means around their 10% and 90% points. Its count includes its share of the bonds, so a formally empty shell has one too.", "Energies are from the valence-band top, and states are counted down to −12 eV. A shell may have gaps between its marks, so its centre is a mean and needn't be a level. Weight in a distant band can pull a mark far out, and the centre too.", "The shares of the highest filled and the lowest empty state are means over any states that are degenerate with them. Those within 0.3 eV can differ, since a flatter band nearby can outweigh that state.", "The rest of the states lies in shells that aren't named, such as most elements' outer s, or in no orbital, as between the atoms."], "caution": "Some of these results are doubtful; see the notes after them.", "structure": {"cell": {"a": 4.301, "b": 6.616, "c": 16.579, "alpha": 101.43, "beta": 90.5, "gamma": 105.57}, "sites": [["C", "2i", 0.0239, 0.3335, 0.4351], ["C", "2i", 0.0298, 0.9362, 0.162], ["C", "2i", 0.056, 0.1708, 0.3692], ["C", "2i", 0.0842, 0.809, 0.0872], ["C", "2i", 0.0973, 0.4991, 0.5804], ["C", "2i", 0.0973, 0.0362, 0.312], ["C", "2i", 0.1202, 0.3354, 0.5166], ["C", "2i", 0.1406, 0.9002, 0.2387], ["C", "2i", 0.232, 0.6497, 0.0873], ["C", "2i", 0.2858, 0.7362, 0.2376], ["C", "2i", 0.3287, 0.6114, 0.1625], ["H", "2i", 0.0002, 0.8363, 0.0295], ["H", "2i", 0.1756, 0.5008, 0.6428], ["H", "2i", 0.1721, 0.827, 0.7841], ["H", "2i", 0.2223, 0.8897, 0.8888], ["H", "2i", 0.2161, 0.208, 0.529], ["H", "2i", 0.2757, 0.5541, 0.03], ["H", "2i", 0.3669, 0.7055, 0.2947], ["O", "2i", 0.4357, 0.5887, 0.7718], ["O", "2i", 0.4882, 0.667, 0.9059], ["N", "2i", 0.1204, 0.9121, 0.8375], ["N", "2i", 0.4766, 0.4436, 0.1617]], "relaxed_in": "r²SCAN+rVV10", "starting_structure": "a measured one from the Crystallography Open Database"}, "values": {"filled_shells": {"C 2p": {"electrons_per_atom": 2.7, "centre_eV": -5.41, "lower_mark_eV": -10.0, "upper_mark_eV": -1.6}, "H 1s": {"electrons_per_atom": 0.6, "centre_eV": -6.98, "lower_mark_eV": -10.4, "upper_mark_eV": -4.3}, "O 2p": {"electrons_per_atom": 4.4, "centre_eV": -4.36, "lower_mark_eV": -9.2, "upper_mark_eV": -2.2}, "N 2p": {"electrons_per_atom": 2.9, "centre_eV": -7.26, "lower_mark_eV": -9.7, "upper_mark_eV": -2.0}}, "shares_within_0.3_eV_of_the_valence_band_top_percent": {"C 2p": 77, "N 2p": 15, "O 2p": 7, "the rest": 1}, "shares_within_0.3_eV_of_the_conduction_band_bottom_percent": {"O 2p": 37, "N 2p": 32, "C 2p": 28, "the rest": 3}, "shares_of_the_highest_filled_state_percent": {"C 2p": 72, "N 2p": 17, "O 2p": 9, "the rest": 1}, "shares_of_the_lowest_empty_state_percent": {"O 2p": 37, "N 2p": 32, "C 2p": 28, "the rest": 3}}, "ground_state": {"method": "r²SCAN+rVV10", "program": "our DFT code", "energy_above_hull_meV_per_atom": 414, "magnetic_order": "none"}, "notes_on_the_results": {"notes": ["What a shell has below the lowest energy that is counted, as in the 2s bands of N, O and F, is left out, so its count can be short. That limit may run through a band here, so the marks and centres of C 2p and H 1s may depend on it.", "The remaining notes are on the crystal's structure and ground state.", "In our tests on crystals of molecules, so narrow a gap in r²SCAN+rVV10 was typically 25 to 40% narrower than HSE06's, which may itself be too narrow."]}, "run_times": {"this_property": ["Our DFT code, r²SCAN+rVV10 single point with density of states (44 atoms, 72 k-points, 504-point k-mesh for the density of states): 98 s on 16 vCPUs (AMD EPYC)."]}}